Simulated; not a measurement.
{"formula": "Na2CaNpBr8", "space_group": "P2/m", "property": "magnetic ground state among collinear orders", "method": {"name": "r²SCAN+U (U = 1 eV on Np)", "program": "dft", "known_error": "Our tests don't give its error for the magnetic order of a compound of Np or Pu, and it can choose the wrong order, or give one to a crystal that really has none."}, "notes": ["The moments are spins alone, and a site's is that within a sphere whose radius is about 0.4 of its atom's shortest bond.", "A label such as Br2 counts that element's sites, in the structure's order.", "The values with spin–orbit coupling rest on a further run, with no atom moved and the spins started along c. All the others leave it out. A small change in an actinide's spin doesn't show that the coupling matters little.", "The moments on neptunium are the spins alone, without the orbital moment, which opposes the spin and is usually as large or larger. The real moments on neptunium, and their order, may be quite different, or they may vanish."], "caution": "Some of these results are doubtful; see the notes after them.", "structure": {"cell": {"a": 6.635, "b": 8.666, "c": 6.998, "beta": 93.1}, "sites": [["Na", "2i", 0, 0.2366, 0], ["Ca", "1g", 0.5, 0, 0.5], ["Np", "1h", 0.5, 0.5, 0.5], ["Br", "2m", 0.2389, 0, 0.1751], ["Br", "2n", 0.2444, 0.5, 0.1752], ["Br", "4o", 0.2712, 0.2656, 0.6546]], "relaxed_in": "r²SCAN+U (U = 1 eV on Np)", "starting_structure": "a calculated one from the Alexandria database"}, "values": {"magnetic_order": "antiferromagnetic", "kind_of_order_is_decided_in_this_method": false, "net_moment_μB_per_formula_unit": 0.0, "site_moments_μB": {"Np": [2.99, -2.99], "Br2": [0.03, -0.03]}, "with_spin_orbit": {"sizes_of_spin_moments_μB": {"Np": 2.84}}, "without_it_on_the_same_k_points": {"sizes_of_spin_moments_μB": {"Np": 2.99}}, "list_of_orders": [{"order": "the ground state's order (spins opposed in all of the Np–Np pairs at 6.64 Å, none at 7.00 Å and all at 8.67 Å)", "energy_meV_per_magnetic_atom": -0.1}, {"order": "spins opposed in none of the Np–Np pairs at 6.64 Å, all at 7.00 Å and all at 8.67 Å", "energy_meV_per_magnetic_atom": -0.1}, {"order": "spins opposed in all of the Np–Np pairs at 6.64 Å, none at 7.00 Å and none at 8.67 Å", "energy_meV_per_magnetic_atom": -0.1}, {"order": "spins opposed in none of the Np–Np pairs at 6.64 Å, all at 7.00 Å and none at 8.67 Å", "energy_meV_per_magnetic_atom": -0.1}, {"order": "parallel spins", "energy_meV_per_magnetic_atom": 0}]}, "ground_state": {"method": "r²SCAN+U", "program": "dft", "energy_above_hull_meV_per_atom": 28}, "notes_on_the_results": {"notes": ["By their coarse meshes of k-points, the list's energies can be several meV off.", "The lowest orders that were compared lie within 1 meV per magnetic atom of each other, so in this method the crystal would order only below about 10 K, if at all, unless other pairs of spins couple more strongly.", "The magnetic order is undecided, since the lowest states are too close to rank with confidence. One of them has a net moment of 3.0 μB per formula unit, and the values are for another. Spins are opposed in all of the Np–Np pairs at 6.64 Å and in none at 7.00 Å. The spins form alternating (110) layers, 5.3 Å apart. With its spins parallel, the net moment is 3.00 μB per formula unit, which counts the spin outside the spheres too.", "This is the lowest state found from nine collinear starts. The list's distances and energies, per Np, are from rougher runs with fewer k-points, on the structure relaxed from parallel spins. With the full k-points, and relaxed only where that promised a gain, this state lies 0.4 meV per Np below parallel spins. Relaxing this order promised next to no gain, so its structure is the one to which the parallel start relaxed. In the rougher runs, an opposed order at −0.1 meV per Np has a gap in r²SCAN+U that is 0.06 eV wider than parallel spins'. The list leaves out further states, from +0.1 up.", "The electrons with a U may settle in several states, and this is the lowest that a search found in this cell."]}}